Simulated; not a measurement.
{"formula": "FeIrO5", "space_group": "P-1", "property": "relaxed structure and formation energy", "method": {"name": "r²SCAN+U (U = 2.5 eV on Fe)", "program": "Our DFT code, and our DFT code for spin–orbit coupling, in r²SCAN's locally collinear form", "known_error": "On oxides and halides with a U in our tests, it missed measured formation enthalpies by 0.03 eV per atom and volumes by 1% on average. Its competing phases and elements may have used any of our builds. Put on one zero, their energies agreed within 0.13 meV per atom in nine of ten, but about one magnetic run in fifty ended in another state."}, "notes": ["A learned potential took the relaxation's first steps, and DFT finished it. No distortion of lower symmetry was looked for, except any that an order of spins or orbitals brings, so the crystal may be unstable against one.", "The values with spin–orbit coupling rest on a further run, with no atom moved and the spins started along c. All the others leave it out. In our tests on six compounds, our DFT code and VASP differed by 0.01 eV per atom on average in the coupling's effect on the formation energy.", "The hull is built from a list of measured and predicted phases of these elements, in the same method. Most of those were relaxed by a learned potential and then loosely by DFT, which in a few left the potential's cell as it was.", "The energies of the metals with a U, and of O₂, F₂ and Cl₂, each have a shift that is fitted to measured formation enthalpies.", "The states at the Fermi level are averaged over about 0.1 eV.", "A label such as Ir1 counts that element's sites, in the structure's order.", "The formation energy is relative to Fe's fitted energy, fcc Ir and O₂'s fitted energy.", "Our list of phases has no other structure of this formula, so none was compared.", "The magnetic orders were compared without spin–orbit coupling, which is strong on Ir, and can change which is lowest.", "r²SCAN+U can choose the wrong magnetic order, or give one to a crystal that really has none."], "caution": "Some of these results are doubtful; see the notes after them.", "structure": {"cell": {"a": 5.017, "b": 5.163, "c": 6.961, "alpha": 108.87, "beta": 96.81, "gamma": 106.89}, "sites": [["Fe", "2i", 0.4787, 0.263, 0.776], ["Ir", "1a", 0, 0, 0], ["Ir", "1g", 0, 0.5, 0.5], ["O", "2i", 0.1533, 0.8574, 0.7546], ["O", "2i", 0.1539, 0.3061, 0.6312], ["O", "2i", 0.2227, 0.875, 0.1462], ["O", "2i", 0.3264, 0.3284, 0.0389], ["O", "2i", 0.3467, 0.661, 0.4403]], "relaxed_in": "r²SCAN+U (U = 2.5 eV on Fe)", "before_relaxation": {"source": "a calculated one from the Alexandria database", "space_group": "C2/c", "cell": {"a": 7.849, "b": 7.657, "c": 7.425, "beta": 118.8}, "sites": [["Fe", "4e", 0, 0.3898, 0.25], ["Ir", "4a", 0, 0, 0], ["O", "4e", 0, 0.9288, 0.25], ["O", "8f", 0.0262, 0.2401, 0.4561], ["O", "8f", 0.2277, 0.4781, 0.8548]]}}, "values": {"formation_energy_eV_per_atom": -0.897, "energy_above_hull_meV_per_atom": 175, "band_gap_eV": 0.0, "states_at_fermi_level_per_eV_per_atom": 0.34, "unenhanced_sommerfeld_coefficient_mJ_per_K2_per_mol_of_atoms": 0.81, "density_g_per_cm3": 6.86, "volume_Å3_per_atom": 11.34, "magnetic_order": "ferrimagnetic", "kind_of_order_is_decided_in_this_method": true, "net_moment_μB_per_formula_unit": 3.6, "formation_energy_with_spin_orbit_eV_per_atom": -0.907, "band_gap_with_spin_orbit_eV": 0.0, "states_at_fermi_level_with_spin_orbit_per_eV_per_atom": 0.33, "dimensions_of_bonding": 3, "is_polar": false, "nearest_neighbours_Å": {"Ir–O": 1.81, "Fe–O": 1.92}, "neighbours": {"Fe": "6 O at 1.92 to 2.20 Å", "Ir1 and Ir2": "6 O at 1.81 to 1.97 Å [IrO₆ octahedron, angles 77 to 103°]", "O1": "2 Ir at 1.97 Å (132° apart) and 1 Fe at 2.20 Å", "O2, O3 and O5": "1 Ir at 1.81 to 1.86 Å and 1 Fe at 1.92 to 1.93 Å (Ir–O–Fe 144 to 161°)", "O4": "1 Ir at 1.90 Å and 2 Fe at 1.95 and 2.03 Å"}, "shortest_distances_of_other_pairs_Å": {"Fe–Fe": 3.22, "Fe–Ir": 3.23, "Ir–Ir": 3.6}, "lowest_mixture_of_other_formulas": [{"formula": "FeIr2O6", "space_group": "P4_2/mnm", "share_of_atoms": 0.643, "formation_energy_eV_per_atom": -1.194, "structure_is_from": "our own calculations"}, {"formula": "Fe2O3", "space_group": "R-3c", "share_of_atoms": 0.179, "formation_energy_eV_per_atom": -1.703, "structure_is_from": "the Materials Project"}, {"formula": "O2", "share_of_atoms": 0.179}], "energy_above_that_mixture_meV_per_atom": 175}, "notes_on_the_results": {"notes": ["The crystal's relaxation moved far from the starting structure.", "The crystal's relaxation began in space group C2/c with 14 atoms in the primitive cell, and didn't keep that symmetry.", "Through its 6 O, Fe shares edges with 1 Fe and 1 Ir, and corners with 5 Ir. Through its 6 O, Ir1 shares edges with 2 Fe, and corners with 4 Fe and 2 Ir (Ir–O–Ir 132°). Through its 6 O, Ir2 shares corners with 6 Fe and 2 Ir (Ir–O–Ir 132°).", "Occupations of the d shells' natural orbitals, out of 1 for each spin, with U = 2.5 eV on Fe: Fe, majority 0.99 × 3, 0.97, 0.95 and minority 0.26, 0.22, 0.15, 0.13, 0.11.", "The electrons with a U may settle in several states, and this is the lowest that a search found in this cell.", "The crystal comes out as a metal with its U, which suits insulators: a U favours moments, and an order of charges or orbitals that would open a gap can be missed.", "That build's U acts on slightly different orbitals, and its runs started from the ground state's moments, but not from its filling of the orbitals. The spins' common axis was held where it started, and another may be lower in energy. Of the runs with and without the coupling, our DFT code warned, as it usually does for a metal with a U, that a state with another order of spins, orbitals or charges may be lower and have a gap.", "With spin–orbit coupling, Ir's spin density can point many ways within each atom, and r²SCAN has no unique form for that. The run with it takes the locally collinear form, which follows the spin's direction at each point. The gap and Ir's spin can depend strongly on that choice, and on the code. The projected form, which is our DFT code's default and takes only the spin along one axis, tends to give narrower gaps, and the multicollinear form wider ones. None is known to be the most accurate. We haven't tested this form's energies or densities of states against another code."]}, "run_times": {"relaxation_and_ground_state": ["The learned potential PET-OMat, first guess at the structure, which DFT may not use (14 atoms): 7 s on 4 vCPUs (Intel Xeon).", "Our DFT code, r²SCAN+U single point (14 atoms, 45 k-points, spin-polarised): 29 s on 4 vCPUs (AMD EPYC).", "Our DFT code, r²SCAN+U single point, 7 runs (spin-polarised, light settings): from 13 s (14 atoms, 147 k-points) to 44 s (56 atoms, 48 k-points) on 16 vCPUs (AMD EPYC), summing to 3.3 min.", "Our DFT code, r²SCAN+U search for the lowest filling of the orbitals, 3 runs (14 atoms, 18 k-points, spin-polarised, light settings): 7 to 13 s each on 4 vCPUs (AMD EPYC), summing to 32 s.", "Our DFT code, r²SCAN+U single point, 7 runs (14 atoms): from 6 s (45 k-points, spin-polarised) to 18 s (60 k-points, spin-polarised) on 4 vCPUs (AMD EPYC), summing to 92 s.", "Our DFT code, r²SCAN+U single point, 38 runs: from 7 s (14 atoms, 147 k-points, spin-polarised, light settings) to 83 s (28 atoms, 336 k-points, spin-polarised) on 16 vCPUs, summing to 13 min.", "Our DFT code, r²SCAN+U relaxation, 10 runs (spin-polarised): from 19 s (14 atoms, 240 k-points, 5 steps) to 1.8 min (28 atoms, 300 k-points, 6 steps) on 16 vCPUs (AMD EPYC), summing to 10 min.", "Our DFT code, r²SCAN+U single point with band energies, 4 runs (14 atoms, 600 k-points, spin-polarised): from 31 s (bands at 61 k-points) to 51 s (bands at 369 k-points) on 16 vCPUs (AMD EPYC), summing to 2.7 min.", "Our DFT code, r²SCAN+U single point (14 atoms, 120 k-points, with the density of states on a finer mesh, spin-polarised): 6.5 min on 4 vCPUs (Intel Xeon).", "Our DFT code, r²SCAN+U+SOC single point (14 atoms, 120 k-points, with the density of states on a finer mesh): 1.8 h on 4 vCPUs (Intel Xeon).", "Together these used 16 vCPU-hours."]}}